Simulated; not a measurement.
{"formula": "TlPbI3", "space_group": "Cmcm", "property": "the band gap in the modified Becke–Johnson potential, a semilocal stand-in for a hybrid", "method": {"name": "the mBJ potential, starting from the crystal as relaxed in r²SCAN+rVV10", "program": "VASP 6.6.1", "run_in": "mBJ", "in_general": "Tran and Blaha's potential (2009) is made for gaps. It is self-consistent on the ground state's structure and magnetic order, without spin–orbit coupling. In our tests against measured gaps, it erred by 0.2 eV without bias for 29 common s–p semiconductors, where r²SCAN was 0.55 too low. mBJ averaged 0.7 too low for wide-gap insulators, 0.4 for empty d shells and 1.3 for copper(I). Open d shells can be far off. VASP gives the potential and its levels, and our own scripts find the band edges.", "caveats": ["The authors of mBJ fitted its two parameters to the measured band gaps of 23 solids, and this crystal may have been among them."]}, "structure": {"cell": {"a": 4.617, "b": 14.915, "c": 11.796}, "sites": [["Tl", "4c", 0, 0.2473, 0.25], ["Pb", "4a", 0, 0, 0], ["I", "4c", 0, 0.919, 0.25], ["I", "8f", 0, 0.356, 0.5583]], "relaxed_in": "r²SCAN+rVV10", "starting_structure": "a measured one from the Crystallography Open Database"}, "values": {"band_gap_in_mBJ_in_eV": 2.79, "excess_of_the_least_direct_gap_over_the_band_gap_in_mBJ_in_eV": 0}, "notes_on_the_results": {"notes": ["Band gap in mBJ, by VASP, on the structure that r²SCAN+rVV10 gave: 2.79 eV, direct, at the zone-boundary point k = (0, 1, 0). Here k is in the reciprocal axes of the conventional cell.", "The potential's strength c, which follows from the cell's mean of |∇ρ|/ρ, is 1.25. Becke and Johnson's own potential has c = 1.", "Band gap in r²SCAN+rVV10 itself, by our DFT code in the ground state: 2.44 eV, direct, at the zone-boundary point k = (0, 1, 0)."]}, "run_times": {"this_calculation": ["VASP, mBJ ground state and band-edge search (10 atoms, 24 k-points): 4.6 min on 16 vCPUs (AMD EPYC)."]}}